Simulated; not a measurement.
{"formula": "Fe3Ga", "space_group": "Pm-3m", "property": "orbital make-up of the electronic states", "method": {"name": "r²SCAN, with Löwdin's projections of the states", "program": "our DFT code", "known_error": "In our tests on 61 crystals, our DFT code and VASP agreed within 0.05 eV on a centre and 1 point on a share nine times in ten, but another choice of orbitals often changes a share by 10 to 60% of itself, and typically moves a centre by 0.1 eV, or by 0.3 for an early metal's d and 0.7 for a metal's p."}, "notes": ["Our DFT code projects the states on free atoms' orbitals, made orthogonal by Löwdin's method, and our own script averages over energy, so counts and shares are approximate.", "A shell's centre is the mean energy of the middle 80% of its filled states, over all its element's atoms, and its marks are the means around their 10% and 90% points. Its count includes its share of the bonds, so a formally empty shell has one too.", "Energies are from the Fermi level, and states are counted down to −12 eV, or −17 for Ga 4s and Ga 4p. A shell may have gaps between its marks, so its centre is a mean and needn't be a level. Weight in a distant band can pull a mark far out, and the centre too.", "Densities of states are of both spins, and are converged to about 5%, except beside narrow peaks and in dips. Those at the Fermi level are averaged over about 0.1 eV, so beside a steep edge they take in its tail.", "The rest of the states lies in shells that aren't named, such as most elements' outer s, or in no orbital, as between the atoms. Most metals' empty p shells aren't projected on, so their neighbours' counts and shares take in part of that weight.", "The remaining notes are on the crystal's structure and ground state.", "r²SCAN can give a metal moments that are too large, or that the real one lacks, and can choose the wrong order."], "caution": "The crystal's structure or ground state is in some doubt; see the notes after the results.", "values": {"filled_shells": {"Fe 3d": {"electrons_per_atom": 6.8, "centre_eV": -2.6, "lower_mark_eV": -4.6, "upper_mark_eV": -0.8}, "Ga 4s": {"electrons_per_atom": 1.3, "centre_eV": -7.55, "lower_mark_eV": -9.7, "upper_mark_eV": -2.5}, "Ga 4p": {"electrons_per_atom": 2.7, "centre_eV": -3.99, "lower_mark_eV": -7.0, "upper_mark_eV": -1.3}}, "states_at_the_fermi_level_per_eV_per_atom": 0.39, "mean_states_per_eV_per_atom_in_ranges_from_the_fermi_level": {"−1.5 to 0 eV": 0.85, "−0.3 to 0 eV": 0.43, "0 to 0.3 eV": 0.36, "0 to 1.5 eV": 0.65}, "shares_at_the_fermi_level_percent": {"Fe 3d": 78, "Ga 4p": 14, "Ga 4s": 1, "the rest": 7}, "states_at_the_fermi_level_per_eV_per_atom_of_its_element": {"Fe 3d": 0.41, "Ga 4s": 0.019, "Ga 4p": 0.22}}, "structure": {"cell": {"a": 3.642}, "sites": [["Fe", "3c", 0, 0.5, 0.5], ["Ga", "1a", 0, 0, 0]], "relaxed_in": "r²SCAN", "starting_structure": "a measured one from the Crystallography Open Database"}, "ground_state": {"method": "r²SCAN", "program": "our DFT code", "energy_above_hull_meV_per_atom": 0, "magnetic_order": "ferromagnetic"}, "notes_on_the_results": {"notes": ["Within 1.5 eV of the Fermi level the density of states, per eV and atom and averaged over about 0.1 eV, is highest (1.23) at +1.40 eV. Within 1.5 eV of the Fermi level it is lowest (0.32) at +0.35 eV.", "The remaining notes are on the crystal's structure and ground state.", "Only estimates put some other structures of this formula higher, so one may still be lower. They rest partly on a stored DFT result in our DFT code's r²SCAN, and partly on a structure that a learned potential relaxed, and DFT didn't."]}, "run_times": {"this_property": ["Our DFT code, r²SCAN single point with density of states (4 atoms, 10×10×10 k-mesh, 18×18×18 k-mesh for the density of states, spin-polarised): 27 s on 4 vCPUs (Intel Xeon)."]}}